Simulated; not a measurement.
{"formula": "Hf2PSe2", "space_group": "R-3m", "property": "electron–phonon coupling and superconductivity", "method": {"name": "Harmonic phonons and their coupling to the electrons by linear response in PBEsol, with spin–orbit coupling, and then the isotropic Eliashberg equations, with an assumed μ* of 0.13, the conventional value (arXiv:cond-mat/9604124), which we take at the phonons' root mean square energy", "program": "dft", "known_error": "In our tests on 11 heavy superconductors it gave 0.4 to 3.4 times the measured transition temperatures, and typically 0.8 times."}, "notes": ["The mesh of phonons stands for a supercell 12 Å wide. The electrons' smearing of 0.4 eV, with which the phonons were calculated, can hide a weak charge-density wave. For the sums over the Fermi surface, the phonons and their coupling were interpolated onto a much denser mesh.", "A transition temperature of zero means that none was found down to 0.1 K.", "Our own script gets the gap at 0 K, which is Δ and not 2Δ, from the isotropic transition by Mitrović's fit, the coherence length from that gap, and the penetration depth from λ and the plasma energy, as means over directions for a crystal without defects.", "It's in PBEsol since we don't run r²SCAN's linear response with spin–orbit coupling."], "caution": "Some of these results are doubtful; see the notes after them.", "values": {"electron_phonon_coupling_lambda": 0.39, "lambda_by_the_element_that_moves": {"Hf": 0.23, "P": 0.04, "Se": 0.12}, "three_lowest_branches_share_of_lambda_percent": 36, "most_strongly_coupled_share_of_the_zone_that_gives_half_of_lambda_percent": 34, "superconducting_temperature_K": 0.2, "superconducting_temperature_at_other_mu_star_K": {"0.10": 0.5, "0.16": 0}, "superconducting_temperature_anisotropic_K": 0.22, "superconducting_temperature_by_mcmillans_formula_K": 0.23, "superconducting_temperature_by_allen_and_dynes_formula_K": 0.23, "superconducting_gap_meV": 0.03, "london_penetration_depth_nm": 59, "coherence_length_nm": 3400, "sommerfeld_coefficient_with_phonon_enhancement_mJ_per_K2_per_mol_of_formula_units": 4.3, "states_of_both_spins_at_fermi_level_per_eV_per_atom": 0.26, "plasma_energy_eV": 3.9, "root_mean_square_fermi_speed_1e6_m_per_s": 0.69, "coupling_weighted_logarithmic_mean_phonon_energy_meV": 14, "coupling_weighted_root_mean_square_phonon_energy_meV": 19, "lambda_times_mean_square_phonon_energy_meV2": 140, "phonon_energy_below_which_half_of_lambda_lies_meV": 11, "highest_phonon_energy_meV": 47}, "structure": {"cell": {"a": 3.698, "c": 27.725}, "sites": [["Hf", "6c", 0, 0, 0.3875], ["P", "3a", 0, 0, 0], ["Se", "6c", 0, 0, 0.2217]], "relaxed_in": "r²SCAN+rVV10", "starting_structure": "a calculated one from the Alexandria database"}, "ground_state": {"method": "r²SCAN+rVV10", "program": "dft", "energy_above_hull_meV_per_atom": 14, "magnetic_order": "none"}, "notes_on_the_results": {"notes": ["The values aren't for the structure given, but for the one to which it relaxes again in PBEsol without dispersion forces or spin–orbit coupling, where its volume is 2.4% smaller.", "The anisotropic transition temperature is from equations that let the gap vary over the Fermi surface, and follow the density of states away from the Fermi level. At a quarter of that temperature, the middle 90% of the states at the Fermi level have gaps of 0.025 to 0.040 meV, a spread of 45% of their mean. With a transition under 1 K, that spread is unsure, and isn't among the values.", "With an eighth of the points on the mesh for the Fermi surface, λ comes out within 1%, and the transition within 0.1 K. The full mesh's density of states is within 3% of the converged one. The phonons' own mesh wasn't refined. At q = (0, 0, 1.5) and q = (0.5, 0, 0.5) in the reciprocal axes of the cell that is given, where a distortion would double the primitive cell, the phonons are merely interpolated, so an instability there could be missed."]}, "run_times": {"this_property": ["PBEsol single point (5 atoms, 100 k-points): 7 s on 4 vCPUs (Intel Xeon).", "PBEsol relaxation, 2 runs (5 atoms): 20 s (432 k-points, 7 steps) and 37 s (1,024 k-points, 6 steps) on 4 vCPUs (Intel Xeon).", "PBEsol+SOC DFPT electron–phonon coupling with its ground state, Boltzmann resistivity and Eliashberg equations (5 atoms, 432 k-points, 16-point q-mesh, 8,192-point fine k- and q-mesh): 52 min on 60 vCPUs (Intel Xeon).", "Together these used 52 vCPU-hours."]}}